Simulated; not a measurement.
{"formula": "GeAs2Te4", "space_group": "R-3m", "property": "pair of antisites", "of": {"defect": "As and Ge on each other's sites", "charge": 0}, "method": {"name": "r²SCAN+rVV10 supercell, relaxed in a fixed cell", "program": "dft", "known_error": "It wasn't checked against measurement; in seven tests a larger cell changed it by up to 0.34 eV, and may change it by more where the two atoms aren't neighbours or leave their sites."}, "notes": ["Two nearby atoms of unlike elements, from among As, Ge and Te, were exchanged in a supercell of 63 atoms that repeats every 12.3 Å, and all atoms were relaxed in the fixed cell.", "Only the neutral defect was calculated, though in a crystal with a gap a charged one may cost less.", "An element's sites are numbered in the order in which the structure lists them.", "The values leave out spin–orbit coupling.", "The remaining notes are on the crystal's structure and ground state.", "The ground state's two gaps alone don't show whether spin–orbit coupling has inverted the bands.", "With spin–orbit coupling a gap in r²SCAN+rVV10 is usually too narrow, unless the bands are inverted, so it needn't be nearer the real one than the gap without."], "caution": "The crystal's structure or ground state is in some doubt; see the notes after the results.", "values": {"energy_to_exchange_two_nearby_atoms_eV": 0.1}, "structure": {"cell": {"a": 4.094, "c": 39.769}, "sites": [["Ge", "3a", 0, 0, 0], ["As", "6c", 0, 0, 0.4237], ["Te", "6c", 0, 0, 0.1295], ["Te", "6c", 0, 0, 0.2896]], "relaxed_in": "r²SCAN+rVV10", "starting_structure": "a calculated one from the Materials Project"}, "ground_state": {"method": "r²SCAN+rVV10", "program": "dft", "energy_above_hull_meV_per_atom": 22, "magnetic_order": "none"}, "notes_on_the_results": {"notes": ["The cheapest pair is As–Ge (4.30 Å), whose exchange takes 0.10 eV.", "The mean distance to the atoms that were nearest to each site goes from 2.92 to 2.96 Å with Ge on As's site (6 Te, which end at 2.81 to 3.09 Å) and from 2.93 to 2.94 Å with As on Ge's site (6 Te, which end at 2.70 to 3.16 Å).", "The crystal's gap in r²SCAN+rVV10 is 0.25 eV, and the swap leaves no level deep in it, and no free electrons or holes.", "The swap is set against the supercell relaxed without it, which lies 0.18 eV under the undistorted crystal. A learned potential (PET-OMat) gave DFT its first guesses, and found no other low minimum by pushing the atoms around this pair, leaving aside any in which it goes back. Also relaxed: As–Te1 (2.83 Å), 0.42 eV higher; As–Te2 (3.00 Å), 0.57 eV higher. Further pairs were relaxed only with that potential, which puts Ge–Te1 (5.15 Å) and Ge–Te2 (2.93 Å) higher, though it can misrank them.", "The remaining notes are on the crystal's structure and ground state.", "In r²SCAN+rVV10, a gap as narrow as this crystal's is often half the real one, or less."]}, "run_times": {"this_property": ["The learned potential PET-OMat, relaxations of a supercell with an antisite pair (63 atoms, 5 defect positions): 25 s on 16 vCPUs (AMD EPYC).", "r²SCAN+rVV10 relaxation in a fixed cell, 4 runs (63 atoms, 9 k-points): from 81 s (7 steps) to 3.3 min (13 steps) on 16 vCPUs (AMD EPYC), summing to 10 min.", "r²SCAN+rVV10 single point, 8 runs (63 atoms): from 81 s (9 k-points, spin-polarised) to 2.1 min (3×3×3 k-mesh) on 16 vCPUs (AMD EPYC), summing to 14 min.", "r²SCAN+rVV10 single point, 2 runs (7 atoms): 9 s (81 k-points) and 15 s (243 k-points) on 4 vCPUs (AMD EPYC).", "Together these used 6.6 vCPU-hours.", "Its runs, timed or not, include those on the perfect crystal."]}}